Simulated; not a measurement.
{"formula": "Hg3VSe2F6", "space_group": "C2/m", "property": "refractive index and optical absorption", "method": {"name": "r²SCAN+U+rVV10 by independent particles, moved to HSE06's gap, without excitons, local fields, phonons or spin–orbit coupling", "program": "dft", "known_error": "We have no test on magnets, and in our tests on 54 other crystals with direct gaps over 1.2 eV, it missed the refractive index measured below the gap by 3% on average."}, "notes": ["The onsets share the error of HSE06's gap. In our tests on 44 magnetic insulators of 3d metals, HSE06 missed the measured gap, mostly an edge of absorption, by 0.7 eV on average, and was usually too wide.", "Coordinates of k are in the reciprocal axes of the conventional cell.", "The remaining notes are on the crystal's structure and ground state.", "In our tests on five chlorides and bromides, the gap in r²SCAN with a U was up to 1.5 eV too narrow. We have tested no fluoride, whose gap may be several eV too narrow.", "r²SCAN+U+rVV10 can choose the wrong magnetic order, or give one to a crystal that really has none.", "A U can give moments to a compound with one d electron that really has none, as it does the metal SrVO₃, and VO₂, whose ions really pair.", "With a U, an order of the d orbitals can distort a crystal far more than it really does."], "caution": "Some of these results are doubtful; see the notes after them.", "structure": {"cell": {"a": 12.341, "b": 7.207, "c": 4.651, "beta": 90.42}, "sites": [["Hg", "2a", 0, 0, 0], ["Hg", "4e", 0.25, 0.25, 0], ["V", "2d", 0, 0.5, 0.5], ["Se", "4i", 0.1666, 0, 0.6997], ["F", "4i", 0.3732, 0, 0.2751], ["F", "8j", 0.0604, 0.3146, 0.2806]], "relaxed_in": "r²SCAN+U+rVV10 (U = 1 eV on V)", "starting_structure": "a calculated one, made by putting other elements into a structure from the Materials Project or the Crystallography Open Database and relaxing it with the learned potential PET-OMat"}, "values": {"refractive_index_at_long_wavelengths": 2.07, "electronic_permittivity": 4.28, "refractive_index_at_589_nm": 2.13, "refractive_index_at_589_nm_by_polarisation": {"nearly perpendicular to the ab plane": 2.09, "at 9° from a": 2.14, "along b": 2.15}, "birefringence_at_long_wavelengths": 0.051, "birefringence_at_589_nm": 0.054, "abbe_number": 27, "onset_of_direct_absorption_at_1_per_μm_eV": 4.6, "onset_above_band_gap_eV": 1.41, "onset_of_direct_absorption_at_10_per_μm_eV": 5.04, "direct_absorption_at_589_nm_per_μm": 0, "efficiency_of_an_ideal_solar_cell_0.5_μm_thick_by_direct_absorption_percent": 0.6}, "ground_state": {"method": "r²SCAN+U+rVV10", "program": "dft", "energy_above_hull_meV_per_atom": 0, "magnetic_order": "ferromagnetic", "kind_of_order_is_decided_in_this_method": false}, "notes_on_the_results": {"notes": ["Every transition is moved up by 1.84 eV, which makes the least direct gap 3.20 eV, as in HSE06. That is also its band gap.", "The transition across r²SCAN+U+rVV10's least direct gap, at the zone-boundary point k = (1, 0, −0.5), is forbidden or nearly so: its Kane energy 2|p|²/m is under 0.01 eV. The first transition at that point whose mean Kane energy is 1 eV or more lies 2.58 eV higher.", "Direct absorption that is under 1 per μm, but can still matter in a thick piece, begins at the least direct gap of 3.20 eV.", "Some polarisation reaches 1 per μm at 3.26 eV, but from 3.44 to 4.54 eV none does, and only at 4.86 eV do they all. The first polarisation lies at 14° from a and the last at 22° from c, 83° apart. In between, the strongest absorption falls back to 0.00 per μm, at 3.62 eV.", "Up to 10 eV, the mean ε₂, smoothed by 0.1 eV, has peaks of 1.2 at 5.2 eV and 12 at 6.6 eV.", "Sunlight (AM1.5G) offers 1.1 mA/cm² above the band gap of 3.20 eV, of which a film 500 nm thick on a mirror, with no reflection at its front, absorbs 0.2. With only the radiative loss of a perfect absorber with that gap, a film's efficiency would be 0.6%. That is as uncertain as the absorption near the edge.", "The shift exceeds the gap that it corrects, so the strength of the absorption near the edge is uncertain. Where that absorption is strong, the index is uncertain too, even at long wavelengths. In a magnet one shift for all transitions is crude, and those within an ion's own shell, which colour many such crystals, are missing. If p, d or f levels of Hg form a band edge, spin–orbit coupling mixes them, which can brighten a weak or forbidden transition, though not one that parity forbids, and can shrink the spread between polarisations.", "A weaker band lies below the main absorption, and the onset at 1 per μm may be either's.", "The remaining notes are on the crystal's structure and ground state.", "The crystal's relaxation moved far from the starting structure.", "The crystal's relaxation began in space group P-3m1 with 12 atoms in the primitive cell, and didn't keep that symmetry.", "The magnetic order is undecided, since the lowest states are too close to rank with confidence.", "The gap depends on the order: in r²SCAN+U+rVV10 and on the same k-points, another state, with opposed spins and no net moment, has a gap that is 0.07 eV wider."]}, "run_times": {"this_property": ["HSE06 single point with band energies (12 atoms, 36 k-points, bands at 7 k-points, spin-polarised): 62 s on 16 vCPUs (AMD EPYC).", "r²SCAN+U+rVV10 single point with independent-particle optics (12 atoms, 256 k-points, 64-point k-mesh for the optics, 121 bands, k·p interpolation between the k-points, spin-polarised): 58 s on 16 vCPUs (AMD EPYC).", "r²SCAN+U+rVV10 single point with independent-particle optics (12 atoms, 256 k-points, 1 k-point for the optics, 22 empty bands, spin-polarised): 73 s on 16 vCPUs (AMD EPYC).", "Together these used 51 vCPU-minutes."]}}